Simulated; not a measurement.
{"series": "Ions by the loss of Br from PBrₙ, in the gas", "what_changes": "the number of Br ligands, n", "about": "These values are gathered from the members' own records, and the series may have further members that aren't given here. A pair of members is compared in the methods that have both. The methods disagree on it if two put it in opposite orders, each by more than any stated margin, and it's otherwise too close to tell if one is within that margin. Signs are counted likewise. A percentage is null where the mean size is within the margin. Agreement between methods doesn't show that they're right.", "quantities": [{"quantity": "the threshold at 0 K of dissociative attachment, with the electron on what is lost, in eV", "methods_and_checks": ["A threshold is the least energy that an electron has to bring for the parts at rest, with no barrier or resonance calculated, and a negative one means that the step gives out energy. Single points in PySCF, in a triple-zeta basis with diffuse functions (quadruple zeta for CCSD(T)), on ωB97X-D3(BJ) structures, with a shared spin–orbit shift and, unless the value is vertical, zero-point energy. A member may never have been made. Each ion has the lowest form that any start reached. Other isomers weren't searched for, and may lie lower. Thresholds of attachment aren't checked against measurements."], "members": [{"member": "e⁻ + PBr → P + Br⁻", "ωB97M-V": -0.48, "PBE0-D3(BJ)": -0.36, "r²SCAN-D4": -0.38, "B2GP-PLYP-D3(BJ)": -0.53, "CCSD(T)": -0.66}, {"member": "e⁻ + PBr2 → PBr + Br⁻", "ωB97M-V": -0.57, "PBE0-D3(BJ)": -0.51, "r²SCAN-D4": -0.55, "B2GP-PLYP-D3(BJ)": -0.61, "CCSD(T)": -0.69}, {"member": "e⁻ + PBr3 → PBr2 + Br⁻", "ωB97M-V": -0.7, "PBE0-D3(BJ)": -0.69, "r²SCAN-D4": -0.76, "B2GP-PLYP-D3(BJ)": -0.71, "CCSD(T)": -0.75}], "agreement": {"margin": 0.05, "all methods": {"on_each_member's_sign": {"agree": 3, "disagree": 0}, "on_each_pair's_order": {"agree": 2, "disagree": 0, "too_close_to_tell": 1}}, "PBE0-D3(BJ) against ωB97M-V": {"on_each_member's_sign": {"agree": 3, "disagree": 0}, "on_each_pair's_order": {"agree": 3, "disagree": 0}, "mean_difference": 0.0633, "mean_absolute_difference_as_percent_of_the_mean_size": 10.9, "mean_absolute_difference_in_changes_between_members_as_percent_of_their_mean_size": 50.0}, "r²SCAN-D4 against ωB97M-V": {"on_each_member's_sign": {"agree": 3, "disagree": 0}, "on_each_pair's_order": {"agree": 3, "disagree": 0}, "mean_difference": 0.02, "mean_absolute_difference_as_percent_of_the_mean_size": 10.3, "mean_absolute_difference_in_changes_between_members_as_percent_of_their_mean_size": 72.7}, "B2GP-PLYP-D3(BJ) against ωB97M-V": {"on_each_member's_sign": {"agree": 3, "disagree": 0}, "on_each_pair's_order": {"agree": 3, "disagree": 0}, "mean_difference": -0.0333, "mean_absolute_difference_as_percent_of_the_mean_size": 5.7, "mean_absolute_difference_in_changes_between_members_as_percent_of_their_mean_size": 18.2}, "CCSD(T) against ωB97M-V": {"on_each_member's_sign": {"agree": 3, "disagree": 0}, "on_each_pair's_order": {"agree": 2, "disagree": 0, "too_close_to_tell": 1}, "mean_difference": -0.117, "mean_absolute_difference_as_percent_of_the_mean_size": 20.0, "mean_absolute_difference_in_changes_between_members_as_percent_of_their_mean_size": 59.1}}}, {"quantity": "the threshold at 0 K of dissociative ionisation, in eV", "methods_and_checks": ["A threshold is the least energy that an electron has to bring for the parts at rest, with no barrier or resonance calculated, and a negative one means that the step gives out energy. Single points in PySCF, in a triple-zeta basis with diffuse functions (quadruple zeta for CCSD(T)), on ωB97X-D3(BJ) structures, with a shared spin–orbit shift and, unless the value is vertical, zero-point energy. A member may never have been made. Each ion has the lowest form that any start reached. Other isomers weren't searched for, and may lie lower. The check that follows covers only the members that are marked as within it. On 16 measured thresholds of dissociative ionisation (of halomethanes, three hydrides and three carbonyls), ωB97M-V is off by a mean of 0.25 eV (2.1%), which passes the limit of 3% that was set beforehand, as do its trends."], "members": [{"member": "e⁻ + PBr → P⁺ + Br + 2 e⁻", "ωB97M-V": 13.0, "PBE0-D3(BJ)": 13.42, "r²SCAN-D4": 13.56, "B2GP-PLYP-D3(BJ)": 13.04, "CCSD(T)": 13.09}, {"member": "e⁻ + PBr2 → PBr⁺ + Br + 2 e⁻", "ωB97M-V": 11.52, "PBE0-D3(BJ)": 11.81, "r²SCAN-D4": 11.86, "B2GP-PLYP-D3(BJ)": 11.57, "CCSD(T)": 11.54}, {"member": "e⁻ + PBr3 → PBr2⁺ + Br + 2 e⁻", "ωB97M-V": 10.9, "PBE0-D3(BJ)": 11.06, "r²SCAN-D4": 11.04, "B2GP-PLYP-D3(BJ)": 10.92, "CCSD(T)": 10.92}], "agreement": {"margin": 0.05, "all methods": {"on_each_member's_sign": {"agree": 3, "disagree": 0}, "on_each_pair's_order": {"agree": 3, "disagree": 0}}, "PBE0-D3(BJ) against ωB97M-V": {"on_each_member's_sign": {"agree": 3, "disagree": 0}, "on_each_pair's_order": {"agree": 3, "disagree": 0}, "mean_difference": 0.29, "mean_absolute_difference_as_percent_of_the_mean_size": 2.5, "mean_absolute_difference_in_changes_between_members_as_percent_of_their_mean_size": 12.4}, "r²SCAN-D4 against ωB97M-V": {"on_each_member's_sign": {"agree": 3, "disagree": 0}, "on_each_pair's_order": {"agree": 3, "disagree": 0}, "mean_difference": 0.347, "mean_absolute_difference_as_percent_of_the_mean_size": 2.9, "mean_absolute_difference_in_changes_between_members_as_percent_of_their_mean_size": 20.0}, "B2GP-PLYP-D3(BJ) against ωB97M-V": {"on_each_member's_sign": {"agree": 3, "disagree": 0}, "on_each_pair's_order": {"agree": 3, "disagree": 0}, "mean_difference": 0.0367, "mean_absolute_difference_as_percent_of_the_mean_size": 0.3, "mean_absolute_difference_in_changes_between_members_as_percent_of_their_mean_size": 1.4}, "CCSD(T) against ωB97M-V": {"on_each_member's_sign": {"agree": 3, "disagree": 0}, "on_each_pair's_order": {"agree": 3, "disagree": 0}, "mean_difference": 0.0433, "mean_absolute_difference_as_percent_of_the_mean_size": 0.4, "mean_absolute_difference_in_changes_between_members_as_percent_of_their_mean_size": 3.3}}}, {"quantity": "the threshold at 0 K of dissociative attachment, with the electron on what remains, in eV", "methods_and_checks": ["A threshold is the least energy that an electron has to bring for the parts at rest, with no barrier or resonance calculated, and a negative one means that the step gives out energy. Single points in PySCF, in a triple-zeta basis with diffuse functions (quadruple zeta for CCSD(T)), on ωB97X-D3(BJ) structures, with a shared spin–orbit shift and, unless the value is vertical, zero-point energy. A member may never have been made. Each ion has the lowest form that any start reached. Other isomers weren't searched for, and may lie lower. Thresholds of attachment aren't checked against measurements."], "members": [{"member": "e⁻ + PBr → P⁻ + Br", "ωB97M-V": 1.97, "PBE0-D3(BJ)": 2.14, "r²SCAN-D4": 2.18, "B2GP-PLYP-D3(BJ)": 2.04, "CCSD(T)": 1.92}, {"member": "e⁻ + PBr2 → PBr⁻ + Br", "ωB97M-V": 1.36, "PBE0-D3(BJ)": 1.55, "r²SCAN-D4": 1.6, "B2GP-PLYP-D3(BJ)": 1.43, "CCSD(T)": 1.3}, {"member": "e⁻ + PBr3 → PBr2⁻ + Br", "ωB97M-V": 0.69, "PBE0-D3(BJ)": 0.88, "r²SCAN-D4": 0.95, "B2GP-PLYP-D3(BJ)": 0.78, "CCSD(T)": 0.64}], "agreement": {"margin": 0.05, "all methods": {"on_each_member's_sign": {"agree": 3, "disagree": 0}, "on_each_pair's_order": {"agree": 3, "disagree": 0}}, "PBE0-D3(BJ) against ωB97M-V": {"on_each_member's_sign": {"agree": 3, "disagree": 0}, "on_each_pair's_order": {"agree": 3, "disagree": 0}, "mean_difference": 0.183, "mean_absolute_difference_as_percent_of_the_mean_size": 13.7, "mean_absolute_difference_in_changes_between_members_as_percent_of_their_mean_size": 1.6}, "r²SCAN-D4 against ωB97M-V": {"on_each_member's_sign": {"agree": 3, "disagree": 0}, "on_each_pair's_order": {"agree": 3, "disagree": 0}, "mean_difference": 0.237, "mean_absolute_difference_as_percent_of_the_mean_size": 17.7, "mean_absolute_difference_in_changes_between_members_as_percent_of_their_mean_size": 3.9}, "B2GP-PLYP-D3(BJ) against ωB97M-V": {"on_each_member's_sign": {"agree": 3, "disagree": 0}, "on_each_pair's_order": {"agree": 3, "disagree": 0}, "mean_difference": 0.0767, "mean_absolute_difference_as_percent_of_the_mean_size": 5.7, "mean_absolute_difference_in_changes_between_members_as_percent_of_their_mean_size": 1.6}, "CCSD(T) against ωB97M-V": {"on_each_member's_sign": {"agree": 3, "disagree": 0}, "on_each_pair's_order": {"agree": 3, "disagree": 0}, "mean_difference": -0.0533, "mean_absolute_difference_as_percent_of_the_mean_size": 4.0, "mean_absolute_difference_in_changes_between_members_as_percent_of_their_mean_size": 0.8}}}]}